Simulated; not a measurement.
{"defect": "a vacancy of O", "place": "3.8 Å into the amorphous Al₂O₃ from interface 2, SnO(001) over amorphous Al₂O₃", "stack": "amorphous Al₂O₃ on SnO(001)", "series": ["the O vacancy in a stack of amorphous Al₂O₃ on SnO(001), by its depth at interface 2, SnO(001) over amorphous Al₂O₃"], "model": "The clean cell has 221 atoms and is 10.7 × 10.7 Å in the plane. It repeats 15 Å of SnO and 13 Å of amorphous Al₂O₃, with no vacuum. The periodic stack has 15 Å of SnO(001), at its own lattice, and 13 Å of amorphous Al₂O₃, with two abrupt interfaces and no hydrogen. The glass was melted and quenched between the crystal's faces, with springs to keep the crystal whole, on the learned potential NEP89, and then annealed on the learned potential PET-MAD, while a restraint kept the layers from polarising along the normal. This one was chosen from 8 that r²SCAN+rVV10 relaxed, by their energies, gaps, built-in fields and odd coordinations. r²SCAN+rVV10 aged it by keeping whichever of 350 local disturbances lowered it, and relaxed its atoms and its period. Every Sn keeps its four O neighbours, and the outer ones' lone pairs face the glass. Three of those bond to Al, at 2.65 to 2.96 Å, and no other bond crosses. The disorder of so small a cell leaves a built-in field of about 0.2 V/nm in the SnO, in r²SCAN+rVV10. It is one model of many possible local structures.", "method": "Plane-wave PAW DFT in our DFT code, with waves that fade out about a cutoff of 510 eV and end at 561, the one k-point (¼, ¼, ¼) and 0.01 eV of Gaussian smearing. The meta-GGA r²SCAN and the screened hybrid HSE06 each relaxed all the atoms, at a fixed lattice. In this stack r²SCAN has rVV10 and HSE06 has D3(BJ), and the others have no dispersion. The learned potential PET-MAD, which knows no charge, relaxed 52 starts near this site and proposed 20 forms. Rough neutral single points, and then the relaxed states' orbitals, suggested which charges could be stable with the Fermi level between about -1.6 and 2.1 eV on HSE06's scale below. No charge past ±4 was tried, nor past ±2 in a cell that differs from the clean one only by an O atom or an added H. r²SCAN relaxed the likeliest forms, and some that were built by rule, with the charge +2, +1 or 0. In each charge that it held, it also relaxed any new form among the lowest two that another learned potential found from those forms and 32 or more distortions. That search had two rounds, whose starts and forms are counted together, repeats included. The second had more and other distortions, and handed up to twice as many forms to r²SCAN. HSE06 relaxed the lowest of them and further starts, with the charge +2, +1 or 0. Each charge's lowest state was then solved again, in every functional, with a free spin and a search for lower electronic states. A charge counts only if it stays at the defect. Its periodic images are removed by this study's own solution of Komsa and Pasquarello's model, with a Gaussian charge and a fitted dipole between layers of calculated permittivity, lined up at the far atoms. As a check, HSE06 relaxed each state again in a cell of twice the area, without that search. A layer's band edges are calculated apart, in the same functional on a k-mesh, and lined up by the potential at its inner atoms. They are the bulk material's, and lack a thin layer's confinement, though a monolayer's are those of the lone sheet. A crystal's have r²SCAN's shift from spin–orbit coupling, which nothing else has, and a glass's lie in the tails of its bands. No energy has vibrations or temperature.", "known_errors": "Against 10 measured levels of dangling bonds at Si and SiC under SiO₂, HSE06 was 0.58 eV off on average (28% of the gap). That failed our check, as it did no better between like cases than predicting no change. On Si its +1/0 levels were on average 0.31 eV too low (28%), and its 0/−1 levels 0.13 eV too high (12%). On SiC those of a C adatom over a second-layer C, which may not be the measured centre, were 2.01 eV too high (62%). Against 46 measured levels of main-group defects in bulk crystals, placed in the middle of such stacks' channels, HSE06 gave a value for 43, and was 0.13 eV off on average (7% of the gap). That missed our marks, but beat predicting no change between like cases. Against 24 measured levels of transition metals placed likewise, HSE06 was 0.18 eV off on average (13% of the gap). That passed our check. Against 9 measured levels in insulators, which are less surely assigned, HSE06 gave a value for 7, and was 0.54 eV off on average (8% of the insulator's calculated gap), mostly too low. That missed our marks, but beat predicting no change between like cases. Against 36 measured valence offsets at insulators, HSE06 was 0.73 eV off on average (36% of their size), mostly too low. That missed our marks, but beat predicting no change between like cases. HSE06's isotropic hyperfine couplings were a median of 22% from 9 measured ones. That missed our marks, but beat predicting no change between like cases. A 4×4 k-mesh moved r²SCAN's formation energies of seven defects by up to 0.03 eV (about 1%) in a stack on Si that is 12 Å wide, and a Si vacancy's by 0.18 eV (about 5%) in one of 11 Å. The search for forms had one round unless the method says two, and it can miss a lower one, above all in a glass. After one round, a harder search put some charge over 0.1 eV lower in r²SCAN in 18 of 70 random defects, by 0.55 eV on average (19% of those formation energies) and up to 1.3. After two, a third round did so in 8 of 50 others, by 0.47 eV on average (23% of those formation energies) and up to 1.0. A state with fewer than two unpaired electrons had our DFT code's light search for lower electronic states, and its standard one lowered none of 180 such states. In 139 defects, VASP's r²SCAN levels on the same structures differed by 0.02 eV on average (0.8% of the first layer's HSE06 gap).", "notes": ["In r²SCAN charge +2 lies 0.94 eV lower, by its relaxation alone, once the defect has moved to a site nearby, which isn't counted here.", "A cell of twice the area moves HSE06's energy of charge +2 by +0.22 eV, so the values aren't converged to better than that.", "In a cell of twice the area, charge +2 relaxed to other bonds, which is part of its change there.", "No vacancy was annealed. An ionic glass can close up around an ionised one, so charge +2 may reach lower forms, which would raise its levels. In two bulk cells of amorphous IGZO, anneals gained 0.5 to 0.9 eV, though much of that may have been the glass's own ageing.", "The defect may have further levels in its own layer's wider gap, since a charge whose orbital lies in the bands of SnO can't be kept on it here.", "At a level outside the gap of SnO, one of the two charges would in time give its carrier to those bands. It stays at the defect here, since this thin cell's gap is wider or its own atoms hold it."], "conventions": "Edges, levels and orbitals count from each functional's own valence edge of SnO, where that layer comes nearest to the defect. A formation energy has the Fermi level there, and exchanges atoms with O₂ molecules. Atoms keep their numbers in the clean stack. The near atoms' places count from the defect's centre, with z across the layers. Each is at its periodic image nearest that, so a bond may cross the cell's edge. An IAO charge is an atom's charge in our DFT code's intrinsic atomic orbitals. A distortion includes any shift of whole layers against each other, which so small a cell can exaggerate.", "the_site_in_the_clean_stack_in_HSE06": {"atoms": [{"atom": "O183", "bonds_angstrom": ["Al 1.766", "Al 1.892", "Al 1.913"], "bond_angles_degrees": [88.2, 121.9, 148.9], "iao_charge": -0.89}], "distances_between_its_neighbours_angstrom": [2.65, 3.22, 3.52]}, "band_edges_eV": {"HSE06": {"SnO": {"valence": 0.0, "conduction": 0.24}, "amorphous Al₂O₃": {"valence": -3.36, "conduction": 2.07}}, "HISS": {"SnO": {"valence": 0.0, "conduction": 0.4}, "amorphous Al₂O₃": {"valence": -3.98, "conduction": 2.52}}, "TASK": {"SnO": {"valence": 0.0, "conduction": 0.43}, "amorphous Al₂O₃": {"valence": -3.01, "conduction": 3.11}}, "r²SCAN": {"SnO": {"valence": 0.0, "conduction": -0.01}, "amorphous Al₂O₃": {"valence": -2.69, "conduction": 1.61}}, "G₀W₀ from HSE06, in the bulk crystal, on HSE06's scale, with no like correction to the defect's levels": {"known_error": "G₀W₀'s edges aren't shown to be better than the hybrids'. It has no vertex terms or vibrations, its gap of Si is 1.41 eV, or 26% over the 1.12 measured at room temperature, and a start from r²SCAN made seven crystals' gaps 6 to 15% narrower.", "SnO": {"valence": -0.73, "conduction": 0.07}}}, "lowest held charges as the Fermi level rises through the gap of SnO": {"HSE06": ["0"], "HISS": ["0"], "TASK": ["0"], "r²SCAN": ["0"]}, "charge_transition_levels": [{"charges": "+2/+1", "eV": {"HSE06": -1.04, "HISS": -0.86, "TASK": -1.27, "r²SCAN": -1.33}, "against SnO": {"under the valence edge": ["HSE06", "HISS", "TASK", "r²SCAN"]}, "in_HSE06": {"both_charges_can_be_the_lowest": true, "mass_weighted_distortion_angstrom_root_u": 19.4, "that without the shift of the whole SnO against the rest": 14.8, "note": "The two charges differ in their bonds, so the distortion and any relaxation energy include that rebonding, which may have a barrier.", "from the edges of SnO, eV": {"over_valence": -1.04, "under_conduction": 1.28}, "from the edges of amorphous Al₂O₃, eV": {"over_valence": 2.32, "under_conduction": 3.11}, "eV in a cell of twice the area": -1.24}}, {"charges": "+1/0", "eV": {"HSE06": -0.33, "HISS": -0.09, "TASK": -0.4, "r²SCAN": -0.5}, "against SnO": {"under the valence edge": ["HSE06", "HISS", "TASK", "r²SCAN"]}, "in_HSE06": {"both_charges_can_be_the_lowest": true, "mass_weighted_distortion_angstrom_root_u": 8.2, "note": "The two charges differ in their bonds, so the distortion and any relaxation energy include that rebonding, which may have a barrier.", "from the edges of SnO, eV": {"over_valence": -0.33, "under_conduction": 0.57}, "from the edges of amorphous Al₂O₃, eV": {"over_valence": 3.04, "under_conduction": 2.4}, "eV in a cell of twice the area": -0.34}}], "U = E(q+1) + E(q−1) − 2E(q), in eV, by q": {"+1": {"HSE06": 0.71, "HISS": 0.77, "TASK": 0.87, "r²SCAN": 0.83}}, "charge_states": [{"charge": "+2", "formation_energy_eV": {"HSE06": 8.13, "HISS": 8.02, "r²SCAN": 8.77}, "in_HSE06": {"net_spin_moment_mu_B": 0, "atoms": [{"atom": "Al111", "bonds_angstrom": {"O165": 1.684, "O159": 1.777, "O164": 1.778, "O153": 1.861}, "bond_angles_degrees": [86.6, 88.2, 100.5, 108.1, 129.1, 129.2], "iao_charge": 1.38, "iao_charge_in_the_clean_stack": 1.36}, {"atom": "Al109", "bonds_angstrom": {"O173": 1.714, "O187": 1.739, "O193": 1.786, "O158": 1.792}, "bond_angles_degrees": [89.0, 102.5, 106.0, 112.9, 113.2, 129.4], "iao_charge": 1.35, "iao_charge_in_the_clean_stack": 1.34}, {"atom": "Al140", "bonds_angstrom": {"O171": 1.715, "O191": 1.753, "O158": 1.772, "O190": 1.821}, "bond_angles_degrees": [89.0, 92.2, 98.1, 106.0, 126.6, 133.0], "iao_charge": 1.39, "iao_charge_in_the_clean_stack": 1.34}, {"atom": "Al100", "bonds_angstrom": {"O220": 1.707, "O172": 1.75, "O150": 1.768, "O185": 1.819}, "bond_angles_degrees": [85.3, 98.3, 107.5, 119.6, 120.9, 122.7], "iao_charge": 1.36, "iao_charge_in_the_clean_stack": 1.33}, {"atom": "O173", "bonds_angstrom": {"Al109": 1.714, "Al107": 1.811, "Al106": 2.276}, "bond_angles_degrees": [86.8, 103.5, 167.4], "iao_charge": -0.9, "iao_charge_in_the_clean_stack": -0.85}, {"atom": "Al115", "bonds_angstrom": {"O197": 1.699, "O182": 1.762, "O207": 1.83}, "bond_angles_degrees": [110.4, 116.3, 121.2], "iao_charge": 1.18, "iao_charge_in_the_clean_stack": 1.33}, {"atom": "O153", "bonds_angstrom": {"Al128": 1.719, "Al116": 1.802, "Al111": 1.861}, "bond_angles_degrees": [86.0, 97.4, 160.5], "iao_charge": -0.92, "iao_charge_in_the_clean_stack": -0.91}, {"atom": "Al123", "bonds_angstrom": {"O181": 1.72, "O195": 1.743, "O220": 1.758, "O170": 1.785}, "bond_angles_degrees": [95.4, 98.3, 102.0, 109.3, 111.8, 139.0], "iao_charge": 1.36, "iao_charge_in_the_clean_stack": 1.33}], "distances_across_the_defect_angstrom": {"Al109–Al140": 2.97, "Al111–Al140": 4.15, "Al111–Al109": 4.5}, "new_bonds_angstrom": {"Al106–O173": 2.28, "Al111–O153": 1.86, "Al117–O162": 1.95}, "broken_bonds_angstrom": {"Al100–O173": 3.23, "Al115–O153": 3.38, "Al123–O173": 3.19, "Al125–O162": 2.86, "Al126–O220": 2.9, "Al135–O161": 2.54, "Al142–O149": 2.53}, "largest_move_of_a_host_atom_angstrom": {"within 5 Å": 1.38, "beyond": 0.91}, "included_correction_for_periodic_images_eV": 0.09, "near_atoms_angstrom": {"O173": [0.95, 0.08, -1.09], "Al109": [1.99, -0.59, 0.1], "O158": [1.14, -1.67, 1.25], "Al140": [-0.38, -2.31, 0.59], "Al111": [-2.02, 1.46, 0.07], "Al107": [0.07, 1.1, -2.29], "O159": [-1.63, 1.63, -1.65], "O191": [0.2, -2.7, -1.02], "O147": [-0.72, -0.51, -2.82], "O165": [-2.82, 0.21, 0.86], "Al106": [0.52, -1.69, -2.46], "O164": [-1.02, 2.76, 0.76], "O171": [-1.94, -2.11, 1.25], "O187": [3.14, 0.22, 1.13], "O150": [0.95, 2.67, -1.82], "O193": [3.33, -1.55, -0.59], "O170": [2.12, -1.21, -3.18], "Al105": [-3.59, -1.39, 1.19], "Al100": [2.68, 2.78, -1.47], "O190": [-0.44, -4.06, 1.06], "O153": [-3.52, 2.51, 0.43], "O172": [3.25, 2.93, 0.17], "Al128": [-2.46, 3.85, 0.32], "Al123": [3.2, 0.2, -3.34], "O220": [3.49, 1.75, -2.56], "Al116": [-4.55, 1.2, 1.13], "O195": [4.75, -0.49, -2.91], "O185": [2.84, 4.59, -1.53], "O182": [4.89, 2.25, 2.12], "O181": [3.06, 0.43, -5.03], "O197": [-4.04, 4.18, 3.43], "O207": [4.33, 5.11, 1.68], "Al115": [5.16, 3.87, 2.74]}}, "change of HSE06's formation energy in a cell of twice the area, eV": 0.22}, {"charge": "+1", "formation_energy_eV": {"HSE06": 7.09, "HISS": 7.15, "r²SCAN": 7.44}, "in_HSE06": {"net_spin_moment_mu_B": 1, "atoms": [{"atom": "Al111", "bonds_angstrom": {"O165": 1.753, "O159": 1.789, "O164": 1.798}, "bond_angles_degrees": [101.4, 106.3, 112.5], "iao_charge": 1.04, "iao_charge_in_the_clean_stack": 1.36}, {"atom": "Al109", "bonds_angstrom": {"O193": 1.799, "O187": 1.827, "O158": 1.921, "O173": 1.927, "O191": 1.941}, "iao_charge": 1.29, "iao_charge_in_the_clean_stack": 1.34}, {"atom": "Al140", "bonds_angstrom": {"O171": 1.74, "O158": 1.75, "O191": 1.785, "O190": 1.786}, "bond_angles_degrees": [86.2, 88.2, 106.2, 107.7, 129.5, 135.9], "iao_charge": 1.32, "iao_charge_in_the_clean_stack": 1.34}, {"atom": "Al101", "bonds_angstrom": {"O176": 1.697, "O212": 1.787, "O194": 1.806, "Sn7": 2.685}, "bond_angles_degrees": [90.0, 92.5, 102.8, 104.6, 123.9, 138.0], "iao_charge": 1.1, "iao_charge_in_the_clean_stack": 1.22}, {"atom": "O190", "bonds_angstrom": {"Al118": 1.718, "Al140": 1.786, "Al133": 1.91}, "bond_angles_degrees": [95.2, 117.4, 139.9], "iao_charge": -0.9, "iao_charge_in_the_clean_stack": -0.88}, {"atom": "Al118", "bonds_angstrom": {"O190": 1.718, "O204": 1.733, "O168": 1.762, "O154": 1.815}, "bond_angles_degrees": [88.4, 104.5, 105.7, 113.6, 115.5, 129.1], "iao_charge": 1.37, "iao_charge_in_the_clean_stack": 1.33}, {"atom": "O191", "bonds_angstrom": {"Al106": 1.748, "Al140": 1.785, "Al109": 1.941}, "bond_angles_degrees": [93.2, 111.2, 152.7], "iao_charge": -0.9, "iao_charge_in_the_clean_stack": -0.9}], "distances_across_the_defect_angstrom": {"Al109–Al140": 2.71, "Al111–Al140": 3.42, "Al111–Al109": 3.77}, "new_bonds_angstrom": {"Al109–O191": 1.94}, "broken_bonds_angstrom": {"Al101–O190": 2.65, "Al118–O191": 3.19}, "largest_move_of_a_host_atom_angstrom": {"within 5 Å": 0.88, "beyond": 0.48}, "hirshfeld_spins": {"Al111": 0.46, "Al140": 0.09, "Al109": 0.08}, "hyperfine_couplings_MHz": [{"atom": "Al111", "isotope": "Al-27", "isotropic": 686.1, "principal_values": [649.3, 649.6, 759.3]}, {"atom": "O159", "isotope": "O-17", "isotropic": -48.1, "principal_values": [-60.8, -42.1, -41.4]}, {"atom": "O191", "isotope": "O-17", "isotropic": -27.9, "principal_values": [-39.4, -22.2, -22.1]}, {"atom": "Al109", "isotope": "Al-27", "isotropic": 12.0, "principal_values": [9.5, 9.6, 17.1]}], "localised_orbitals": [{"eV": -1.6, "spin": "up", "filling": 1.0, "share_on_the_near_atoms": 0.9, "largest_shares": {"Al111": 0.46}}, {"eV": 0.94, "spin": "down", "filling": 0.0, "share_on_the_near_atoms": 0.76, "largest_shares": {"Al111": 0.33, "Al109": 0.07, "Al140": 0.06}}], "included_correction_for_periodic_images_eV": 0.04, "near_atoms_angstrom": {"Al111": [-1.36, 1.13, -0.03], "Al109": [1.97, -0.63, -0.22], "Al140": [-0.23, -2.05, 0.47], "O191": [0.64, -1.77, -1.06], "O158": [1.27, -1.62, 1.26], "O173": [1.98, 0.61, -1.7], "O159": [-1.32, 1.62, -1.75], "Al107": [0.36, 1.24, -2.53], "O171": [-1.87, -1.88, 1.02], "O165": [-2.94, 0.55, 0.47], "O164": [-1.12, 2.71, 0.8], "O147": [-0.41, -0.38, -3.02], "O187": [3.02, 0.19, 1.02], "Al106": [0.72, -1.66, -2.81], "O150": [1.03, 2.84, -1.97], "Al105": [-3.5, -1.21, 0.89], "O193": [3.43, -1.58, -0.65], "O190": [-0.41, -3.82, 0.67], "Al133": [-2.26, -3.76, 1.12], "O204": [1.23, 4.49, 0.71], "O154": [2.35, -4.1, 0.15], "Al118": [0.71, -4.83, -0.16], "O176": [1.48, -3.97, 2.87], "O194": [-0.54, 4.41, 2.88], "O212": [-1.77, -4.1, 3.0], "O168": [-0.07, -5.19, -1.69], "Al101": [-0.07, -4.6, 3.19], "Sn7": [0.31, -4.46, 5.84]}}, "change of HSE06's formation energy in a cell of twice the area, eV": 0.02, "higher_forms_without_the_electronic_search": {"HSE06": [{"eV_higher": 0.14, "net_spin_moment_mu_B": 1}], "r²SCAN": [{"eV_higher": 0.08, "net_spin_moment_mu_B": 1}]}}, {"charge": "0", "formation_energy_eV": {"HSE06": 6.77, "HISS": 7.07, "r²SCAN": 6.94}, "in_HSE06": {"net_spin_moment_mu_B": 0, "atoms": [{"atom": "Al111", "bonds_angstrom": {"O165": 1.802, "O159": 1.832, "O164": 1.851}, "bond_angles_degrees": [97.2, 100.2, 106.9], "iao_charge": 0.89, "iao_charge_in_the_clean_stack": 1.36}, {"atom": "Al109", "bonds_angstrom": {"O187": 1.787, "O158": 1.846, "O193": 1.854, "O173": 1.883}, "bond_angles_degrees": [87.1, 90.9, 91.3, 93.1, 113.2, 155.3], "iao_charge": 1.17, "iao_charge_in_the_clean_stack": 1.34}, {"atom": "Al140", "bonds_angstrom": {"O171": 1.745, "O158": 1.76, "O191": 1.814, "O190": 1.984}, "bond_angles_degrees": [82.0, 82.8, 95.3, 96.4, 130.5, 131.7], "iao_charge": 1.17, "iao_charge_in_the_clean_stack": 1.34}], "distances_across_the_defect_angstrom": {"Al109–Al140": 2.75, "Al111–Al140": 3.1, "Al111–Al109": 3.43}, "largest_move_of_a_host_atom_angstrom": {"within 5 Å": 0.13, "beyond": 0.12}, "localised_orbitals": [{"eV": -1.38, "spin": "both", "filling": 1.0, "share_on_the_near_atoms": 0.84, "largest_shares": {"Al111": 0.32, "Al109": 0.12, "Al140": 0.12, "O158": 0.06}}], "included_correction_for_periodic_images_eV": 0.0, "near_atoms_angstrom": {"Al111": [-1.24, 1.06, 0.01], "Al109": [1.9, -0.3, -0.01], "Al140": [-0.32, -1.88, 0.4], "O158": [1.23, -1.55, 1.17], "O173": [2.0, 0.64, -1.64], "O159": [-1.35, 1.61, -1.73], "Al107": [0.34, 1.19, -2.43], "O191": [0.36, -2.6, -1.12], "O171": [-1.93, -1.87, 1.05], "O147": [-0.43, -0.49, -2.85], "O165": [-2.91, 0.63, 0.53], "O164": [-1.08, 2.74, 0.78], "O187": [3.0, 0.35, 1.24], "Al106": [0.63, -1.86, -2.69], "O150": [1.01, 2.83, -1.94], "O193": [3.3, -1.4, -0.53], "Al105": [-3.5, -1.1, 0.89], "O190": [-0.4, -3.78, 0.96]}}, "change of HSE06's formation energy in a cell of twice the area, eV": 0.01}], "to_add_to_HSE06's_formation_energies_eV": {"with O from amorphous Al₂O₃ that is in equilibrium with the element Al": -5.04}, "agreement_of_the_functionals": {"formation_energies_of_one_sign": "3 of 3"}, "run_times": ["r²SCAN relaxation in our DFT code, 17 runs (220 to 221 atoms): 80 to 656 s each on 16 vCPUs (AMD EPYC, Intel Xeon, Intel Xeon 6975P-C, Intel Xeon Platinum 8375C).", "search of the defect's forms with the learned potential PET-MAD, 2 runs (220 atoms): 235 to 280 s each on 16 vCPUs (AMD EPYC).", "r²SCAN single point with a search for lower states in our DFT code, 5 runs (220 to 221 atoms): 106 to 1,152 s each on 16 vCPUs (AMD EPYC, Intel Xeon, Intel Xeon 6975P-C).", "r²SCAN rough single points on the proposed forms in our DFT code, 4 runs (220 atoms): 75 to 167 s each on 16 vCPUs (Intel Xeon, Intel Xeon 6975P-C).", "relaxations with a learned potential, and not DFT, 6 runs (220 atoms): 7 to 20 s each on one shared H100.", "HSE06 relaxation in our DFT code, 5 runs (220 to 221 atoms): 338 to 2,447 s each on 16 vCPUs (AMD EPYC, Intel Xeon).", "HSE06 single point with a search for lower states in our DFT code (221 atoms): 36 s on one H200.", "HSE06 single point with a search for lower states in our DFT code, 3 runs (220 atoms): 35 to 38 s each on one H100.", "HISS single point with a search for lower states in our DFT code, 3 runs (220 atoms): 49 to 50 s each on one H100.", "HISS single point with a search for lower states in our DFT code (221 atoms): 60 s on one H200.", "TASK single point with a search for lower states in our DFT code, 3 runs (220 atoms): 12 to 15 s each on one H100.", "TASK single point with a search for lower states in our DFT code (221 atoms): 124 s on 16 vCPUs (AMD EPYC).", "r²SCAN relaxation in our DFT code (221 atoms): 14 s on one H100.", "single point with HSE06+D3(BJ) in our DFT code (4 atoms): 22 s on 16 vCPUs (Intel Xeon).", "HSE06 relaxation in our DFT code, 4 runs (441 to 442 atoms): 37 to 69 s each on one H100."]}